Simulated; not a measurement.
{"material": "amorphous SiO₂/largely crystalline HfO₂ with an oxide layer of 50% Li and 50% Sn, at 3.6×10¹⁴ cations/cm²", "family": "thinner and thicker dipole layers between amorphous silica and largely crystalline hafnia", "design": {"dopant": "Sn", "codopant": "Li", "share": 50, "cations": 4}, "added_cations_1e14_per_cm2": {"Li": 1.81, "Sn": 1.81}, "method": "Learned potentials made this structure. NEP89 quenched the two films, and PET-MAD relaxed them, and then, with every mass set to 25 u, melted the middle of the stack at 5000 K, held it at 3200 K for 4.5 ps, cooled it to 1400 K in 9 ps and then to 100 K, and relaxed it. r²SCAN at 500 eV (PAW, Γ point, dipole correction) then relaxed it for up to 12 steps, towards 0.12 eV/Å. Atoms tagged 0 stayed where the potentials put them, and those tagged 2 moved as one body. The undoped stacks' and crystalline oxides' values were calculated beforehand in the DFT code, with the same PAW files. A threshold shift is the vacuum step of a blank, which is the same stack with a layer of HfO₂, less this stack's. The blank's layer has as many cations as this one. What HSE06 adds to the blank is taken from a blank with eight. No cell was tested for whether bonds still join the silica to the hafnia.", "check_against_measurements": "At this dose the method failed its check. With La, Al and Y, mean shifts from the blank were 0.165 V off, where predicting no shift gives 0.166, though the three came out in the measured order. From the stack with no layer, which wasn't the check's zero, they were 0.05 V off. The measured values were interpolated or scaled from other doses, and the other elements and quantities are unchecked at this one. No measured shift was compared for Li. No measured shift was compared for Sn.", "limits": "There is no silicon channel, gate metal or fixed charge, and the layer was put at the interface by hand. The potentials have no explicit long-range electrostatics. PET-MAD's energies favour large dipoles more than r²SCAN's do, so it probably exaggerates differences between layers. The slab's free faces can set its gap. The melt's height is fixed by an assumed volume for each oxide, which the added thickness mostly repeats.", "note": "This is one small glass. Its step scatters from glass to glass by 0.6 to 1.2 V, depending on the layer, so only the mean of many is a prediction. A state's shares are as the DFT code divides it among the atoms, and another division would give other shares.", "zero_of_the_shifts": "The blank only adds HfO₂ to HfO₂, which should shift nothing, yet its vacuum step lies 0.21 ± 0.05 V from that of the stack with no layer, for an unknown cause. So the zero of these shifts is unsure by about that much, and those from the blank were mostly more negative than the measured ones.", "threshold_shift_of_all_cells_V": {"mean": -0.306, "standard_error": 0.077, "cells": 124, "mean_from_the_stack_with_no_layer": -0.094}, "r2SCAN": {"vacuum_step_hafnia_less_silica_eV": -1.55, "slab_gap_eV": 2.293, "highest_filled_state_shares": {"O": 0.93, "Si": 0.05, "Hf": 0.0, "Li": 0.02, "Sn": 0.0}, "lowest_empty_state_shares": {"O": 0.5, "Si": 0.01, "Hf": 0.1, "Li": 0.01, "Sn": 0.38}, "threshold_shift_V": 0.865, "largest_force_left_eV_per_angstrom": 0.32, "dopants": {"Li": {"effective_coordination_number": 2.3, "oxygen_bond_angstrom": 1.911, "share_of_its_oxygens_on_Si": 0.6, "share_of_its_oxygens_on_Hf": 0.6}, "Sn": {"effective_coordination_number": 4.76, "oxygen_bond_angstrom": 2.022, "share_of_its_oxygens_on_Si": 0.11, "share_of_its_oxygens_on_Hf": 0.89}}, "Si_O_Si_bridges": 45, "oxygens_on_one_Si": 6, "O_O_bonds": 0}, "structure_from_the_learned_potentials": {"cell_angstrom": [10.5, 10.5, 28.0], "elements": "O O O Si O Si Si Si O O O O O O Si O Si Si O O O O O O Si O Si O O Si Si Si O Si O O O Si Si O O O O O O O O Si O O O Si O Si O O O O O O Si O Si O Si O Si O Si O Si O O O O O O O Hf O O O O O O Hf Hf Hf O Hf O Hf O O Hf O O O O O O O O O O Hf O O Hf O O O O Hf O Hf Hf O O O O Hf O Hf O O Hf O O O Hf Hf O O Hf Hf Hf Hf O Hf Hf O O Hf O Li Li O O Sn O O Sn", "tags": "101000111111111001111000110001010101111100111011101011100000001001110000112112112122122211111222121211211222112211112222212112211111212222212221111111111", "positions_angstrom": [[5.76, 7.703, 11.682], [4.009, 0.845, 6.01], [2.815, 4.552, 14.731], [4.506, 9.771, 6.125], [3.148, 3.468, 6.477], [2.521, 4.906, 7.074], [3.031, 5.032, 9.999], [9.128, 2.985, 9.538], [4.825, 9.989, 12.538], [9.793, 5.1, 11.782], [8.515, 1.154, 18.134], [10.155, 9.739, 12.225], [1.479, 5.333, 10.336], [8.984, 7.382, 12.729], [6.654, 3.906, 11.112], [4.399, 2.02, 8.37], [7.486, 9.611, 6.316], [4.412, 2.527, 9.884], [4.031, 2.092, 16.038], [4.35, 1.33, 10.926], [7.496, 9.554, 12.235], [7.993, 0.663, 6.175], [10.472, 0.589, 6.559], [8.596, 8.468, 5.902], [5.981, 9.293, 11.651], [6.769, 5.519, 10.721], [9.773, 7.464, 6.458], [3.448, 8.718, 5.414], [9.188, 4.302, 8.587], [3.638, 0.546, 12.126], [3.411, 1.947, 7.072], [9.635, 5.955, 13.171], [0.634, 7.739, 5.568], [1.394, 4.525, 13.962], [2.069, 1.305, 7.731], [2.274, 10.373, 11.536], [1.743, 8.434, 13.158], [8.872, 8.763, 11.874], [0.58, 4.284, 11.215], [8.048, 3.12, 10.708], [2.666, 6.396, 6.366], [0.243, 10.16, 8.955], [8.937, 8.536, 10.253], [3.166, 3.458, 10.333], [3.268, 1.501, 13.374], [9.349, 5.873, 6.385], [5.906, 9.781, 10.092], [1.217, 9.191, 11.873], [0.971, 8.272, 10.518], [8.902, 1.745, 8.453], [5.732, 3.4, 9.868], [9.834, 4.478, 7.099], [4.113, 5.967, 10.728], [9.229, 3.698, 15.065], [0.068, 3.006, 10.336], [1.863, 9.152, 7.254], [10.144, 7.732, 8.035], [6.03, 9.548, 5.543], [9.42, 3.087, 6.293], [0.948, 4.583, 7.248], [9.185, 1.55, 6.853], [3.348, 5.159, 8.431], [5.6, 6.608, 10.507], [7.209, 9.273, 7.879], [2.166, 7.961, 6.139], [6.015, 3.595, 12.512], [10.327, 8.633, 9.395], [8.592, 2.356, 14.433], [1.078, 0.036, 7.615], [4.611, 9.432, 7.722], [5.838, 8.989, 8.677], [5.655, 7.423, 9.066], [0.738, 0.046, 14.872], [0.688, 5.99, 13.743], [1.713, 4.369, 22.534], [5.838, 4.122, 18.812], [8.553, 10.392, 15.395], [4.152, 0.86, 22.584], [10.052, 0.289, 16.917], [6.254, 7.973, 18.901], [1.748, 2.622, 20.577], [6.501, 2.577, 16.8], [1.712, 0.868, 22.53], [6.965, 7.863, 22.535], [0.549, 0.83, 18.943], [5.59, 4.363, 21.061], [0.342, 4.365, 21.058], [8.258, 6.112, 22.158], [0.385, 4.221, 18.956], [7.779, 3.034, 18.276], [2.99, 7.312, 15.629], [6.647, 6.099, 18.321], [6.39, 7.927, 15.28], [4.155, 4.362, 22.585], [5.589, 0.861, 21.062], [9.403, 0.864, 22.586], [1.075, 1.826, 16.647], [1.75, 9.613, 20.576], [1.049, 9.426, 17.122], [9.406, 4.364, 22.584], [3.137, 1.171, 18.488], [0.232, 7.588, 19.003], [9.721, 2.616, 20.768], [1.516, 3.845, 12.478], [8.769, 9.221, 17.635], [8.256, 9.611, 22.16], [9.726, 9.617, 20.771], [4.473, 2.611, 20.771], [2.292, 9.84, 18.599], [3.286, 9.802, 15.506], [7.0, 6.114, 20.575], [9.724, 6.114, 20.765], [3.685, 8.642, 18.095], [4.711, 2.428, 17.855], [5.973, 9.937, 16.869], [1.397, 8.545, 15.128], [8.255, 2.613, 22.161], [4.475, 9.61, 20.768], [7.001, 9.608, 20.577], [6.964, 4.366, 22.531], [1.714, 7.862, 22.528], [7.08, 9.964, 18.463], [1.751, 6.11, 20.572], [3.018, 5.489, 16.529], [8.783, 5.105, 14.271], [4.475, 6.111, 20.768], [0.339, 0.867, 21.061], [8.32, 4.887, 18.811], [5.827, 1.043, 18.999], [10.026, 7.914, 15.284], [2.536, 1.085, 15.228], [1.542, 2.652, 18.414], [9.406, 7.862, 22.581], [4.929, 6.247, 17.092], [0.342, 7.863, 21.056], [5.593, 7.861, 21.061], [3.006, 6.111, 22.157], [3.005, 2.613, 22.16], [4.155, 7.861, 22.585], [10.054, 5.986, 18.12], [3.006, 9.61, 22.159], [6.998, 2.612, 20.578], [6.962, 0.862, 22.531], [4.692, 8.371, 16.362], [0.346, 3.594, 14.763], [9.685, 0.622, 13.891], [4.498, 3.231, 13.479], [8.224, 6.653, 17.142], [3.144, 3.842, 17.891], [8.201, 8.318, 15.878], [8.982, 3.725, 16.662], [1.126, 5.761, 16.9], [6.854, 1.27, 15.031]]}, "structure_after_r2SCAN": {"cell_angstrom": [10.5, 10.5, 28.0], "elements": "O O O Si O Si Si Si O O O O O O Si O Si Si O O O O O O Si O Si O O Si Si Si O Si O O O Si Si O O O O O O O O Si O O O Si O Si O O O O O O Si O Si O Si O Si O Si O Si O O O O O O O Hf O O O O O O Hf Hf Hf O Hf O Hf O O Hf O O O O O O O O O O Hf O O Hf O O O O Hf O Hf Hf O O O O Hf O Hf O O Hf O O O Hf Hf O O Hf Hf Hf Hf O Hf Hf O O Hf O Li Li O O Sn O O Sn", "tags": "101000111111111001111000110001010101111100111011101011100000001001110000112112112122122211111222121211211222112211112222212112211111212222212221111111111", "positions_angstrom": [[5.838, 7.693, 11.69], [4.009, 0.845, 6.01], [2.852, 4.426, 14.721], [4.506, 9.771, 6.125], [3.148, 3.468, 6.477], [2.521, 4.906, 7.074], [3.088, 5.034, 10.004], [9.154, 2.978, 9.523], [4.943, 10.002, 12.545], [9.852, 5.077, 11.776], [8.635, 1.26, 17.653], [10.284, 9.693, 12.214], [1.538, 5.324, 10.364], [9.1, 7.389, 12.806], [6.713, 3.922, 11.071], [4.399, 2.02, 8.37], [7.486, 9.611, 6.316], [4.493, 2.546, 9.863], [4.314, 2.008, 16.05], [4.46, 1.326, 10.886], [7.6, 9.53, 12.234], [7.993, 0.663, 6.175], [10.472, 0.589, 6.559], [8.596, 8.468, 5.902], [6.081, 9.279, 11.642], [6.832, 5.532, 10.675], [9.773, 7.464, 6.458], [3.448, 8.718, 5.414], [9.188, 4.302, 8.587], [3.765, 0.544, 12.078], [3.411, 1.947, 7.072], [9.721, 5.924, 13.154], [0.634, 7.739, 5.568], [1.43, 4.424, 13.937], [2.069, 1.305, 7.731], [2.386, 10.357, 11.539], [1.879, 8.357, 13.078], [8.97, 8.733, 11.883], [0.632, 4.25, 11.186], [8.108, 3.117, 10.727], [2.666, 6.396, 6.366], [0.243, 10.16, 8.955], [9.025, 8.465, 10.284], [3.267, 3.473, 10.37], [3.41, 1.534, 13.317], [9.349, 5.873, 6.385], [5.96, 9.77, 10.097], [1.34, 9.15, 11.807], [1.079, 8.266, 10.45], [8.902, 1.745, 8.453], [5.82, 3.407, 9.806], [9.834, 4.478, 7.099], [4.163, 5.976, 10.736], [9.25, 3.748, 15.083], [0.115, 2.993, 10.294], [1.863, 9.152, 7.254], [10.144, 7.732, 8.035], [6.03, 9.548, 5.543], [9.42, 3.087, 6.293], [0.948, 4.583, 7.248], [9.185, 1.55, 6.853], [3.348, 5.159, 8.431], [5.649, 6.609, 10.497], [7.209, 9.273, 7.879], [2.166, 7.961, 6.139], [6.058, 3.633, 12.463], [10.375, 8.622, 9.375], [8.466, 2.407, 14.546], [1.078, 0.036, 7.615], [4.611, 9.432, 7.722], [5.838, 8.989, 8.677], [5.655, 7.423, 9.066], [0.992, 0.036, 14.846], [0.764, 5.911, 13.755], [1.953, 4.455, 22.462], [6.086, 4.201, 18.756], [8.855, 10.344, 15.213], [4.392, 0.946, 22.512], [10.469, 0.267, 16.797], [6.514, 8.09, 18.706], [1.988, 2.709, 20.505], [6.663, 2.761, 16.804], [1.952, 0.955, 22.458], [7.205, 7.95, 22.462], [0.717, 0.888, 18.818], [5.83, 4.45, 20.988], [0.581, 4.452, 20.986], [8.498, 6.198, 22.086], [0.614, 4.285, 18.872], [7.985, 3.165, 18.365], [3.33, 7.287, 15.485], [6.886, 6.165, 18.246], [6.672, 7.997, 15.291], [4.395, 4.448, 22.512], [5.829, 0.948, 20.989], [9.642, 0.951, 22.514], [1.359, 1.874, 16.561], [1.99, 9.7, 20.504], [1.439, 9.444, 17.054], [9.645, 4.45, 22.512], [3.351, 1.236, 18.514], [0.474, 7.709, 18.926], [9.961, 2.703, 20.696], [1.55, 3.767, 12.455], [9.009, 9.304, 17.562], [8.496, 9.698, 22.088], [9.966, 9.703, 20.698], [4.713, 2.698, 20.699], [2.6, 9.881, 18.574], [3.565, 9.786, 15.345], [7.24, 6.201, 20.503], [9.964, 6.201, 20.693], [4.081, 8.84, 17.972], [4.895, 2.482, 17.861], [6.353, 10.24, 16.614], [1.711, 8.518, 15.038], [8.495, 2.7, 22.089], [4.714, 9.697, 20.696], [7.241, 9.695, 20.505], [7.204, 4.452, 22.459], [1.954, 7.949, 22.456], [7.318, 9.954, 18.415], [1.991, 6.197, 20.5], [3.247, 5.477, 16.432], [8.826, 5.127, 14.267], [4.715, 6.198, 20.696], [0.579, 0.954, 20.989], [8.56, 4.967, 18.819], [6.116, 1.09, 18.915], [10.348, 7.944, 15.32], [2.818, 1.094, 15.169], [1.742, 2.711, 18.355], [9.646, 7.948, 22.508], [5.153, 6.297, 17.049], [0.582, 7.949, 20.984], [5.833, 7.948, 20.989], [3.246, 6.197, 22.084], [3.244, 2.7, 22.087], [4.394, 7.947, 22.512], [10.332, 6.086, 18.102], [3.246, 9.697, 22.086], [7.238, 2.699, 20.506], [7.202, 0.949, 22.459], [4.922, 8.374, 16.228], [0.325, 3.508, 14.69], [9.958, 0.473, 13.726], [4.511, 3.324, 13.287], [8.492, 6.692, 17.111], [3.358, 3.879, 17.814], [8.513, 8.292, 15.82], [9.129, 3.818, 16.681], [1.425, 5.892, 16.878], [7.489, 1.234, 15.81]]}, "run_times": ["melt and quench of 2 cells with the learned potential PET-MAD, 64 runs (153 atoms): 2,410 to 6,810 s each on 4 vCPUs (AMD EPYC, Intel Xeon).", "r²SCAN relaxation, 128 runs (153 atoms): 100 to 807 s each on 16 vCPUs (AMD EPYC, Intel Xeon).", "HSE06 single point, 4 runs (153 atoms): 536 to 932 s each on 16 vCPUs (AMD EPYC, Intel Xeon)."]}